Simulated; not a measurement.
{"formula": "MnSnO4", "space_group": "Cmmm", "property": "dielectric response", "method": {"name": "r²SCAN+U (U = 1.7 eV on Mn) finite displacements for the vibrations and the Born charges, by forces and Berry phases, and PBEsol+U (U = 3.9 eV on Mn) perturbation theory for the electronic permittivity, at 0 K, in its magnetic order and averaged over that order's domains", "program": "dft", "known_error": "In our tests on magnetic insulators, nearly all with a U, PBEsol's electronic permittivity on its own structures was typically 17% above the measured one (17 crystals, whose mean errors ran from 5 to 40%), and in CrN, where it stood in as it does here, both permittivities were about 35% above those of one measured film."}, "notes": ["The indices and the reflectance, at normal incidence, hold well below the gap and above the vibrations, and the polarisability is by Clausius and Mossotti's relation. A single permittivity is a mean over directions, and the single index and the reflectance follow from the mean electronic permittivity. The principal indices are listed lowest first, and the birefringence is their spread.", "Tensors have x along a and y in the plane of a and b, and a Born tensor is that of the atom at its site's listed position, with a row for each direction of the field. An element's sites are numbered in the structure's order.", "The listed frequencies are harmonic, at Γ and transverse, with each degenerate set given once. Stability away from Γ wasn't calculated.", "The values leave out spin–orbit coupling.", "The remaining notes are on the crystal's structure and ground state.", "In our tests on oxides, the gap in r²SCAN with a U missed measured ones by 0.5 eV on average, and was about as often too wide as too narrow.", "r²SCAN+U can choose the wrong magnetic order, or give one to a crystal that really has none."], "caution": "Some of these results are doubtful; see the notes after them.", "values": {"static_permittivity": 17.1, "electronic_permittivity": 7.32, "ionic_permittivity": 9.81, "refractive_index": 2.71, "principal_refractive_indices": [2.491, 2.657, 2.948], "birefringence": 0.456, "reflectance_below_the_gap": 0.212, "electronic_polarisability_Å3_per_formula_unit": 10.4, "static_permittivity_tensor": [[16.5, 0, 0], [0, 14.6, 0], [0, 0, 20.2]], "electronic_permittivity_tensor": [[7.06, 0, 0], [0, 6.21, 0], [0, 0, 8.69]], "born_charges_e": [{"site": "Mn", "mean": 4.5, "tensor": [[5.12, 0, 0], [0, 2.07, 0], [0, 0, 6.32]]}, {"site": "Sn", "mean": 4.81, "tensor": [[4.83, 0, 0], [0, 5.46, 0], [0, 0, 4.16]]}, {"site": "O1", "mean": -2.4, "tensor": [[-4.0, 0, 0], [0, -1.23, 0], [0, 0, -1.97]]}, {"site": "O2", "mean": -2.26, "tensor": [[-0.97, 0, 0], [0, -2.54, 0], [0, 0, -3.27]]}], "infrared_active_frequencies_cm-1": [196, 244, 268, 336, 414, 422, 575, 598, 618], "permittivity_that_each_adds": [0.16, 2.28, 0.91, 0.0, 0.6, 3.54, 1.65, 0.14, 0.53], "other_optical_frequencies_cm-1": [114, 389, 467, 528, 657, 781], "highest_polar_longitudinal_frequency_cm-1": 778}, "structure": {"cell": {"a": 6.43, "b": 6.527, "c": 3.059}, "sites": [["Mn", "2a", 0, 0, 0], ["Sn", "2c", 0.5, 0, 0.5], ["O", "4g", 0.2937, 0, 0], ["O", "4j", 0, 0.1817, 0.5]], "relaxed_in": "r²SCAN+U (U = 1.7 eV on Mn)", "starting_structure": "a calculated one, made by putting other elements into a structure from the Materials Project or the Crystallography Open Database and relaxing it with the learned potential PET-OMat"}, "ground_state": {"method": "r²SCAN+U", "program": "dft", "energy_above_hull_meV_per_atom": 57, "magnetic_order": "antiferromagnetic"}, "notes_on_the_results": {"notes": ["Perturbation theory here doesn't take r²SCAN with spin, so the electronic permittivity is PBEsol+U's, on the same structure. HSE06 gave no electronic permittivity. The response to a field didn't converge with the k-points of our usual mesh, and no finer one was run. So PBEsol stood in for HSE06, with a U of 3.9 eV on Mn. In our tests PBEsol+U's value was 8 to 34% above HSE06's in seven magnets, and 81% in one with a narrow gap, so it doesn't compare well with another crystal's in HSE06.", "Of the 9.81 that the ions add to the mean permittivity, 3.54 comes from the vibration at 422 cm⁻¹ (kinetic energy 74% O and 22% Mn), 2.28 from that at 244 cm⁻¹ (64% O and 34% Sn) and 1.65 from that at 575 cm⁻¹ (91% O). The lowest vibration that adds 0.1 or more is at 196 cm⁻¹ (55% Mn and 36% Sn), and adds 0.16. The polar vibrations' mean frequency, weighted by what each adds and taken over inverse squares, is 339 cm⁻¹.", "The lowest optical vibration's kinetic energy is 100% O, and the highest one's 100% O.", "With so narrow a gap the electronic permittivity can be far off.", "The structure's symmetry forbids piezoelectricity.", "For comparison, the crystal was relaxed again and calculated wholly in PBEsol, with a U of 3.9 eV on Mn. Its volume there is 0.5% larger. Its gap on the k-mesh is then 0.65 eV. That gives a mean electronic permittivity of 7.42 and a static one of 16.9, with the lowest vibration at 95 cm⁻¹. That relaxation, and any run in PBEsol with phonons or Berry phases, count in this record's times, but not in its values.", "A separate calculation in HSE06, on the structure that is given, and free to go on to a finer k-mesh, gave a mean electronic permittivity of 5.83.", "The remaining notes are on the crystal's structure and ground state.", "The crystal lies 57 meV per atom above another structure of this formula, one from our own calculations in space group Pbcn."]}, "run_times": {"this_property": ["r²SCAN+U finite-difference Γ-point phonons with their ground state (12 atoms, 120 k-points, spin-polarised): 1.9 min on 16 vCPUs (Intel Xeon).", "r²SCAN+U single point with Berry-phase polarisation, 13 runs (12 atoms, 280 k-points, spin-polarised): 15 to 37 s each on 16 vCPUs (Intel Xeon), summing to 5.3 min.", "HSE06 single point (12 atoms, 32 k-points, spin-polarised): 21 s on 16 vCPUs (Intel Xeon).", "HSE06 DFPT permittivity and Born charges with their ground state (12 atoms, 32 k-points, spin-polarised): 12 min on 16 vCPUs (Intel Xeon).", "PBEsol+U single point, 4 runs (12 atoms, spin-polarised): from 7 s (72 k-points) to 41 s (288 k-points) on 4 vCPUs, summing to 77 s.", "PBEsol+U single point with band energies, 3 runs (12 atoms, 288 k-points, spin-polarised): from 7 s (bands at 21 k-points) to 12 s (bands at 271 k-points) on 16 vCPUs, summing to 27 s.", "PBEsol+U single point with band energies, 2 runs (12 atoms, 288 k-points, bands at 10 k-points, spin-polarised): 13 to 39 s each on 4 vCPUs.", "PBEsol+U DFPT permittivity and Born charges with their ground state (12 atoms, 180 k-points, further k-points of its own for the field's response, spin-polarised): 61 s on 16 vCPUs (Intel Xeon).", "PBEsol+U relaxation (12 atoms, 140 k-points, spin-polarised, 7 steps): 11 s on 16 vCPUs (AMD EPYC).", "PBEsol+U DFPT Γ-point phonons, permittivity and Born charges with their ground state (12 atoms, 180 k-points, further k-points of its own for the field's response, spin-polarised): 2.3 min on 16 vCPUs (Intel Xeon).", "Together these used 6.5 vCPU-hours."]}}